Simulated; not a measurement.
{"material": "amorphous Zr₀.₈La₀.₂O₁.₉ on GaN", "family": "amorphous insulators on GaN and silicon carbide", "design": {"channel": "GaN", "host": "Zr", "guest": "La", "share": 0.2, "nitrogen": 0}, "what": "one periodic stack of amorphous Zr₀.₈La₀.₂O₁.₉ and GaN(0001), with two interfaces", "formula": "Ga120La8Zr32H18N120O85", "method": "Quenched from the melt with the learned potential PET-MAD, and partly relaxed in r²SCAN with the channel's inner planes held. The barriers use this stack's line-up, HSE06 edges for the channel, and dielectric-dependent PBE0 edges for the vibrating glass. The channel is two mirrored halves, whose backs are capped with hydrogen and face each other across a gap.", "check_against_measurements": {"summary": "Barriers for holes were compared with 18 photoemission values from three groups, mostly of simple oxides on GaN. A change of insulator within one group's values was 0.63 eV off, against 1.03 eV for predicting no change, but among the metal oxides alone it was hardly better than predicting no change. Barriers for electrons failed the same check (1.6 eV off, no better than no change), and oxynitrides, the interface's own dipole and the other properties are unchecked.", "properties": {"barrier for holes": {"bar": "missed, with an error in a change of 0.63 eV, where 0.5 was allowed and predicting no change gives 1.03", "least_change_taken_as_resolved": "0.65 eV"}}, "failed": {"barrier for electrons": "an error in a change of 1.63 eV, against a bar of 0.50 and 1.60 for predicting no change"}}, "known_limit": "Against 12 measured cases on GaN and SiC, ten of this method's conduction edges were within about 0.8 eV, as often high as low. MgO's was about 3 eV too low, and that of an oxide of Al and Ti 1.5 eV too high. So a change in the barrier for electrons between insulators was no better than predicting none.", "caveats": ["By our own rule, a cell is partly crystallised if its cations' strongest Bragg peak is over half a perfect crystal's. Glassy ones have 0.15 to 0.4 of it, and some lie between.", "The hybrid's gaps of these glasses can miss those of real films by about 2 eV either way. Silica's is 9.9 eV against a measured 8.9 (Afanas'ev and Stesmans, 2000), and MgO's barriers on GaN are 2.3 eV for holes and 0.1 for electrons, against a measured 1.2 and 2.8 (Supardan and colleagues, 2019)."], "against_photoemission": "This very pair wasn't compared. In the check's ZrO₂ on GaN, the insulator's conduction edge over the channel's valence edge is 0.32 eV below one group's measured value, and the barrier for holes is 0.75 eV above one group's measured value. This design may miss by another amount.", "quench_ps": 13.8, "partly_crystallised": false, "strongest_bragg_peak_of_the_cations": 0.354, "barriers_ev": {"electrons": 1.381, "holes": 1.168}, "r2scan_gap_at_one_k_point_ev": 2.32, "largest_force_left_ev_angstrom": 0.366, "structure_from_learned_potential": {"lattice_angstrom": [[9.567, 5.524, 0.0], [-9.567, 5.524, 0.0], [0.0, 0.0, 47.482]], "sites_fractional": [["Ga", 0.0034, 0.5012, 0.5894], ["Ga", 0.1753, 0.8369, 0.593], ["Ga", 0.01, 0.0035, 0.5899], ["Ga", 0.1697, 0.3376, 0.5923], ["Ga", 0.3426, 0.6679, 0.5928], ["Ga", 0.337, 0.1679, 0.5916], ["Ga", 0.5041, 0.4991, 0.59], ["Ga", 0.6701, 0.8329, 0.5897], ["Ga", 0.5041, 0.0006, 0.5919], ["Ga", 0.6702, 0.3321, 0.5898], ["Ga", 0.8383, 0.6727, 0.5887], ["Ga", 0.838, 0.165, 0.5911], ["N", 0.1749, 0.6696, 0.5791], ["N", 0.3389, 0.0026, 0.578], ["N", 0.1732, 0.1731, 0.5778], ["N", 0.3373, 0.5018, 0.5779], ["N", 0.504, 0.8351, 0.5777], ["N", 0.5031, 0.332, 0.5774], ["N", 0.6684, 0.6665, 0.5764], ["N", 0.8395, 0.9992, 0.5774], ["N", 0.6707, 0.1651, 0.5777], ["N", 0.8358, 0.5016, 0.5768], ["N", 0.0103, 0.8371, 0.5773], ["N", 0.0014, 0.3327, 0.5773], ["Ga", 0.1686, 0.6679, 0.537], ["Ga", 0.3341, 0.0004, 0.5368], ["Ga", 0.168, 0.1683, 0.5365], ["Ga", 0.3334, 0.5004, 0.5366], ["Ga", 0.5, 0.8335, 0.5365], ["Ga", 0.5, 0.3328, 0.5362], ["Ga", 0.6665, 0.6665, 0.5357], ["Ga", 0.8342, 0.0, 0.5362], ["Ga", 0.667, 0.1659, 0.5364], ["Ga", 0.8334, 0.4999, 0.5359], ["Ga", 0.0022, 0.8342, 0.5361], ["Ga", 0.0002, 0.3327, 0.5363], ["N", 0.0, 0.5, 0.5227], ["N", 0.1667, 0.8333, 0.5227], ["N", 0.0, 0.0, 0.5227], ["N", 0.1667, 0.3333, 0.5227], ["N", 0.3333, 0.6667, 0.5227], ["N", 0.3333, 0.1667, 0.5227], ["N", 0.5, 0.5, 0.5227], ["N", 0.6667, 0.8333, 0.5227], ["N", 0.5, 0.0, 0.5227], ["N", 0.6667, 0.3333, 0.5227], ["N", 0.8333, 0.6667, 0.5227], ["N", 0.8333, 0.1667, 0.5227], ["Ga", 0.0, 0.5, 0.4815], ["Ga", 0.1667, 0.8333, 0.4815], ["Ga", 0.0, 0.0, 0.4815], ["Ga", 0.1667, 0.3333, 0.4815], ["Ga", 0.3333, 0.6667, 0.4815], ["Ga", 0.3333, 0.1667, 0.4815], ["Ga", 0.5, 0.5, 0.4815], ["Ga", 0.6667, 0.8333, 0.4815], ["Ga", 0.5, 0.0, 0.4815], ["Ga", 0.6667, 0.3333, 0.4815], ["Ga", 0.8333, 0.6667, 0.4815], ["Ga", 0.8333, 0.1667, 0.4815], ["N", 0.1667, 0.6667, 0.468], ["N", 0.3333, 1.0, 0.468], ["N", 0.1667, 0.1667, 0.468], ["N", 0.3333, 0.5, 0.468], ["N", 0.5, 0.8333, 0.468], ["N", 0.5, 0.3333, 0.468], ["N", 0.6667, 0.6667, 0.468], ["N", 0.8333, 1.0, 0.468], ["N", 0.6667, 0.1667, 0.468], ["N", 0.8333, 0.5, 0.468], ["N", 0.0, 0.8333, 0.468], ["N", 1.0, 0.3333, 0.468], ["Ga", 0.1667, 0.6667, 0.4268], ["Ga", 0.3333, 1.0, 0.4268], ["Ga", 0.1667, 0.1667, 0.4268], ["Ga", 0.3333, 0.5, 0.4268], ["Ga", 0.5, 0.8333, 0.4268], ["Ga", 0.5, 0.3333, 0.4268], ["Ga", 0.6667, 0.6667, 0.4268], ["Ga", 0.8333, 1.0, 0.4268], ["Ga", 0.6667, 0.1667, 0.4268], ["Ga", 0.8333, 0.5, 0.4268], ["Ga", 0.0, 0.8333, 0.4268], ["Ga", 1.0, 0.3333, 0.4268], ["N", 0.0, 0.5, 0.4133], ["N", 0.1667, 0.8333, 0.4133], ["N", 0.0, 0.0, 0.4133], ["N", 0.1667, 0.3333, 0.4133], ["N", 0.3333, 0.6667, 0.4133], ["N", 0.3333, 0.1667, 0.4133], ["N", 0.5, 0.5, 0.4133], ["N", 0.6667, 0.8333, 0.4133], ["N", 0.5, 0.0, 0.4133], ["N", 0.6667, 0.3333, 0.4133], ["N", 0.8333, 0.6667, 0.4133], ["N", 0.8333, 0.1667, 0.4133], ["Ga", 0.0, 0.5, 0.3721], ["Ga", 0.1667, 0.8333, 0.3721], ["Ga", 0.0, 0.0, 0.3721], ["Ga", 0.1667, 0.3333, 0.3721], ["Ga", 0.3333, 0.6667, 0.3721], ["Ga", 0.3333, 0.1667, 0.3721], ["Ga", 0.5, 0.5, 0.3721], ["Ga", 0.6667, 0.8333, 0.3721], ["Ga", 0.5, 0.0, 0.3721], ["Ga", 0.6667, 0.3333, 0.3721], ["Ga", 0.8333, 0.6667, 0.3721], ["Ga", 0.8333, 0.1667, 0.3721], ["N", 0.1667, 0.6667, 0.3586], ["N", 0.3333, 1.0, 0.3586], ["N", 0.1667, 0.1667, 0.3586], ["N", 0.3333, 0.5, 0.3586], ["N", 0.5, 0.8333, 0.3586], ["N", 0.5, 0.3333, 0.3586], ["N", 0.6667, 0.6667, 0.3586], ["N", 0.8333, 1.0, 0.3586], ["N", 0.6667, 0.1667, 0.3586], ["N", 0.8333, 0.5, 0.3586], ["N", 0.0, 0.8333, 0.3586], ["N", 1.0, 0.3333, 0.3586], ["H", 0.3333, 1.0, 0.3372], ["H", 0.1667, 0.1667, 0.3372], ["H", 0.3333, 0.5, 0.3372], ["H", 0.5, 0.8333, 0.3372], ["H", 0.6667, 0.6667, 0.3372], ["H", 0.6667, 0.1667, 0.3372], ["H", 0.8333, 0.5, 0.3372], ["H", 0.0, 0.8333, 0.3372], ["H", 1.0, 0.3333, 0.3372], ["Ga", 0.9972, 0.5018, 0.0018], ["Ga", 0.1614, 0.8318, 0.0012], ["Ga", 0.9972, 0.9966, 0.999], ["Ga", 0.1651, 0.3328, 0.9987], ["Ga", 0.329, 0.6651, 0.0008], ["Ga", 0.3243, 0.1597, 0.0002], ["Ga", 0.4962, 0.4964, 0.999], ["Ga", 0.6638, 0.8295, 0.0003], ["Ga", 0.4979, 0.9999, 0.0008], ["Ga", 0.6681, 0.337, 0.0002], ["Ga", 0.8324, 0.6666, 0.9997], ["Ga", 0.8275, 0.1616, 0.9991], ["N", 0.1641, 0.6663, 0.0142], ["N", 0.3303, 0.9967, 0.0139], ["N", 0.1608, 0.1656, 0.0128], ["N", 0.3299, 0.4981, 0.0133], ["N", 0.4977, 0.8315, 0.0132], ["N", 0.4949, 0.3284, 0.0125], ["N", 0.663, 0.6627, 0.013], ["N", 0.831, 0.9978, 0.0129], ["N", 0.6656, 0.1681, 0.0133], ["N", 0.8321, 0.5019, 0.0142], ["N", 0.9961, 0.8325, 0.0141], ["N", 0.9965, 0.3314, 0.0122], ["Ga", 0.1667, 0.6669, 0.0552], ["Ga", 0.3331, 0.9997, 0.0549], ["Ga", 0.1657, 0.1666, 0.0543], ["Ga", 0.333, 0.4994, 0.0545], ["Ga", 0.4999, 0.8331, 0.0547], ["Ga", 0.4993, 0.3328, 0.0542], ["Ga", 0.6662, 0.6659, 0.0544], ["Ga", 0.8336, 0.9999, 0.0543], ["Ga", 0.6671, 0.1673, 0.0546], ["Ga", 0.8331, 0.5006, 0.0551], ["Ga", 0.9992, 0.8333, 0.0549], ["Ga", 0.9998, 0.3327, 0.0542], ["N", 0.0, 0.5, 0.0682], ["N", 0.1667, 0.8333, 0.0682], ["N", 0.0, 0.0, 0.0682], ["N", 0.1667, 0.3333, 0.0682], ["N", 0.3333, 0.6667, 0.0682], ["N", 0.3333, 0.1667, 0.0682], ["N", 0.5, 0.5, 0.0682], ["N", 0.6667, 0.8333, 0.0682], ["N", 0.5, 0.0, 0.0682], ["N", 0.6667, 0.3333, 0.0682], ["N", 0.8333, 0.6667, 0.0682], ["N", 0.8333, 0.1667, 0.0682], ["Ga", 0.0, 0.5, 0.1094], ["Ga", 0.1667, 0.8333, 0.1094], ["Ga", 0.0, 0.0, 0.1094], ["Ga", 0.1667, 0.3333, 0.1094], ["Ga", 0.3333, 0.6667, 0.1094], ["Ga", 0.3333, 0.1667, 0.1094], ["Ga", 0.5, 0.5, 0.1094], ["Ga", 0.6667, 0.8333, 0.1094], ["Ga", 0.5, 0.0, 0.1094], ["Ga", 0.6667, 0.3333, 0.1094], ["Ga", 0.8333, 0.6667, 0.1094], ["Ga", 0.8333, 0.1667, 0.1094], ["N", 0.1667, 0.6667, 0.1229], ["N", 0.3333, 1.0, 0.1229], ["N", 0.1667, 0.1667, 0.1229], ["N", 0.3333, 0.5, 0.1229], ["N", 0.5, 0.8333, 0.1229], ["N", 0.5, 0.3333, 0.1229], ["N", 0.6667, 0.6667, 0.1229], ["N", 0.8333, 1.0, 0.1229], ["N", 0.6667, 0.1667, 0.1229], ["N", 0.8333, 0.5, 0.1229], ["N", 0.0, 0.8333, 0.1229], ["N", 1.0, 0.3333, 0.1229], ["Ga", 0.1667, 0.6667, 0.1641], ["Ga", 0.3333, 1.0, 0.1641], ["Ga", 0.1667, 0.1667, 0.1641], ["Ga", 0.3333, 0.5, 0.1641], ["Ga", 0.5, 0.8333, 0.1641], ["Ga", 0.5, 0.3333, 0.1641], ["Ga", 0.6667, 0.6667, 0.1641], ["Ga", 0.8333, 1.0, 0.1641], ["Ga", 0.6667, 0.1667, 0.1641], ["Ga", 0.8333, 0.5, 0.1641], ["Ga", 0.0, 0.8333, 0.1641], ["Ga", 1.0, 0.3333, 0.1641], ["N", 0.0, 0.5, 0.1776], ["N", 0.1667, 0.8333, 0.1776], ["N", 0.0, 0.0, 0.1776], ["N", 0.1667, 0.3333, 0.1776], ["N", 0.3333, 0.6667, 0.1776], ["N", 0.3333, 0.1667, 0.1776], ["N", 0.5, 0.5, 0.1776], ["N", 0.6667, 0.8333, 0.1776], ["N", 0.5, 0.0, 0.1776], ["N", 0.6667, 0.3333, 0.1776], ["N", 0.8333, 0.6667, 0.1776], ["N", 0.8333, 0.1667, 0.1776], ["Ga", 0.0, 0.5, 0.2188], ["Ga", 0.1667, 0.8333, 0.2188], ["Ga", 0.0, 0.0, 0.2188], ["Ga", 0.1667, 0.3333, 0.2188], ["Ga", 0.3333, 0.6667, 0.2188], ["Ga", 0.3333, 0.1667, 0.2188], ["Ga", 0.5, 0.5, 0.2188], ["Ga", 0.6667, 0.8333, 0.2188], ["Ga", 0.5, 0.0, 0.2188], ["Ga", 0.6667, 0.3333, 0.2188], ["Ga", 0.8333, 0.6667, 0.2188], ["Ga", 0.8333, 0.1667, 0.2188], ["N", 0.1667, 0.6667, 0.2323], ["N", 0.3333, 1.0, 0.2323], ["N", 0.1667, 0.1667, 0.2323], ["N", 0.3333, 0.5, 0.2323], ["N", 0.5, 0.8333, 0.2323], ["N", 0.5, 0.3333, 0.2323], ["N", 0.6667, 0.6667, 0.2323], ["N", 0.8333, 1.0, 0.2323], ["N", 0.6667, 0.1667, 0.2323], ["N", 0.8333, 0.5, 0.2323], ["N", 0.0, 0.8333, 0.2323], ["N", 1.0, 0.3333, 0.2323], ["H", 0.3333, 1.0, 0.2538], ["H", 0.1667, 0.1667, 0.2538], ["H", 0.3333, 0.5, 0.2538], ["H", 0.5, 0.8333, 0.2538], ["H", 0.6667, 0.6667, 0.2538], ["H", 0.6667, 0.1667, 0.2538], ["H", 0.8333, 0.5, 0.2538], ["H", 0.0, 0.8333, 0.2538], ["H", 1.0, 0.3333, 0.2538], ["O", 0.714, 0.7872, 0.6799], ["O", 0.4661, 0.7529, 0.6849], ["O", 0.8447, 0.3508, 0.9142], ["O", 0.7793, 0.9694, 0.9105], ["O", 0.9844, 0.4587, 0.7904], ["Zr", 0.5245, 0.6479, 0.6573], ["O", 0.7705, 0.0535, 0.679], ["O", 0.366, 0.7642, 0.8013], ["O", 0.5634, 0.0596, 0.9044], ["O", 0.9889, 0.9193, 0.9055], ["O", 0.9196, 0.6377, 0.6854], ["La", 0.5936, 0.5391, 0.8728], ["O", 0.0253, 0.0092, 0.6294], ["O", 0.4589, 0.7795, 0.9146], ["Zr", 0.831, 0.5233, 0.6477], ["O", 0.6638, 0.4885, 0.6736], ["Zr", 0.3561, 0.8291, 0.6595], ["Zr", 0.2045, 0.0389, 0.7799], ["Zr", 0.8259, 0.8285, 0.935], ["O", 0.3069, 0.6564, 0.9615], ["Zr", 0.6757, 0.1551, 0.6564], ["O", 0.7414, 0.5837, 0.7321], ["O", 0.7239, 0.2819, 0.8225], ["O", 0.9939, 0.508, 0.9615], ["O", 0.063, 0.3026, 0.6914], ["O", 0.1612, 0.3472, 0.9587], ["O", 0.2546, 0.8692, 0.9145], ["O", 0.3213, 0.2403, 0.7739], ["Zr", 0.8297, 0.9802, 0.7686], ["Zr", 0.3634, 0.8725, 0.7653], ["O", 0.5223, 0.9973, 0.6848], ["O", 0.7281, 0.8107, 0.7346], ["Zr", 0.2666, 0.1346, 0.8614], ["Zr", 0.6224, 0.627, 0.7609], ["O", 0.7471, 0.8364, 0.8508], ["O", 0.8305, 0.6706, 0.9606], ["Zr", 0.6127, 0.9511, 0.9347], ["O", 0.7883, 0.5152, 0.8616], ["O", 0.2305, 0.6919, 0.7434], ["La", 0.5336, 0.286, 0.8026], ["O", 0.0177, 0.7808, 0.7321], ["O", 0.8451, 0.6797, 0.6271], ["O", 0.1597, 0.3663, 0.63], ["Zr", 0.846, 0.9612, 0.6517], ["Zr", 0.935, 0.2862, 0.7224], ["O", 0.4713, 0.4883, 0.9607], ["O", 0.7355, 0.6545, 0.9114], ["O", 0.3785, 0.4706, 0.8988], ["O", 0.6758, 0.3282, 0.6293], ["O", 0.9805, 0.4289, 0.8571], ["Zr", 0.337, 0.5097, 0.9374], ["Zr", 0.8669, 0.768, 0.7072], ["La", 0.9417, 0.6305, 0.7806], ["Zr", 0.1774, 0.0033, 0.6587], ["O", 0.9436, 0.4841, 0.7264], ["Zr", 0.1073, 0.6835, 0.7107], ["O", 0.3814, 0.6877, 0.6323], ["O", 0.5633, 0.2322, 0.6782], ["O", 0.5145, 0.0117, 0.962], ["La", 0.2161, 0.4624, 0.8644], ["O", 0.6734, 0.8379, 0.9606], ["O", 0.5297, 0.9493, 0.7384], ["La", 0.4936, 0.1962, 0.9353], ["O", 0.0954, 0.1523, 0.8665], ["O", 0.9946, 0.9691, 0.96], ["La", 0.2211, 0.5058, 0.781], ["O", 0.5228, 0.3132, 0.7262], ["O", 0.4546, 0.6025, 0.8406], ["O", 0.0035, 0.9766, 0.77], ["La", 0.7133, 0.2604, 0.8719], ["Zr", 0.9743, 0.3404, 0.9409], ["Zr", 0.8873, 0.0092, 0.8729], ["O", 0.8468, 0.1179, 0.796], ["O", 0.2879, 0.1268, 0.9046], ["Zr", 0.6388, 0.9103, 0.7073], ["O", 0.828, 0.1611, 0.9596], ["Zr", 0.0704, 0.4215, 0.6583], ["O", 0.6788, 0.8217, 0.6289], ["O", 0.7054, 0.2309, 0.7241], ["O", 0.0425, 0.7204, 0.8302], ["Zr", 0.255, 0.8576, 0.8258], ["O", 0.6211, 0.3792, 0.9053], ["O", 0.2097, 0.8634, 0.6322], ["O", 0.2956, 0.1701, 0.6846], ["O", 0.8446, 0.1482, 0.8573], ["O", 0.661, 0.7983, 0.7877], ["O", 0.4045, 0.0291, 0.7967], ["O", 0.2346, 0.8796, 0.6858], ["O", 0.1417, 0.8163, 0.9624], ["Zr", 0.1658, 0.6853, 0.9359], ["O", 0.2346, 0.7066, 0.8625], ["Zr", 0.4618, 0.3292, 0.6595], ["O", 0.1919, 0.0241, 0.8228], ["Zr", 0.7275, 0.4172, 0.709], ["O", 0.8285, 0.1377, 0.6301], ["O", 0.5036, 0.4912, 0.629], ["Zr", 0.9902, 0.6077, 0.866], ["O", 0.1662, 0.8264, 0.7839], ["O", 0.991, 0.6361, 0.9104], ["O", 0.8289, 0.0768, 0.7331], ["O", 0.1009, 0.3362, 0.7468], ["O", 0.1332, 0.3687, 0.8202], ["La", 0.2979, 0.3241, 0.7238], ["Zr", 0.4013, 0.8756, 0.8842], ["O", 0.3312, 0.1673, 0.6311], ["Zr", 0.5726, 0.793, 0.8278], ["O", 0.9875, 0.5005, 0.6283], ["Zr", 0.1559, 0.9785, 0.9326], ["O", 0.5231, 0.911, 0.8501], ["O", 0.3241, 0.0179, 0.7435], ["O", 0.1511, 0.4985, 0.9163], ["O", 0.4423, 0.3005, 0.8473], ["O", 0.2914, 0.1203, 0.962], ["O", 0.6803, 0.5313, 0.7887], ["O", 0.424, 0.5312, 0.7531], ["O", 0.4143, 0.4641, 0.681], ["O", 0.8495, 0.3538, 0.6743], ["Zr", 0.9171, 0.2927, 0.8187], ["O", 0.5111, 0.9985, 0.6316], ["Zr", 0.7903, 0.5125, 0.9299], ["Zr", 0.4898, 0.1147, 0.7166], ["O", 0.1772, 0.6167, 0.6758], ["O", 0.9886, 0.939, 0.6808], ["O", 0.3323, 0.9886, 0.8604], ["O", 0.683, 0.3673, 0.9616]]}, "structure_after_r2scan": {"lattice_angstrom": [[9.567, 5.524, 0.0], [-9.567, 5.524, 0.0], [0.0, 0.0, 47.482]], "sites_fractional": [["Ga", 0.002, 0.5012, 0.5894], ["Ga", 0.1741, 0.8374, 0.593], ["Ga", 0.0084, 0.0038, 0.59], ["Ga", 0.1693, 0.3382, 0.592], ["Ga", 0.3413, 0.6682, 0.5928], ["Ga", 0.3358, 0.1679, 0.5916], ["Ga", 0.5032, 0.4996, 0.5899], ["Ga", 0.6694, 0.8331, 0.5898], ["Ga", 0.5031, 0.0007, 0.5919], ["Ga", 0.6695, 0.3326, 0.5898], ["Ga", 0.8377, 0.6725, 0.5887], ["Ga", 0.8369, 0.1653, 0.5911], ["N", 0.1737, 0.6698, 0.579], ["N", 0.3381, 0.0029, 0.5779], ["N", 0.1721, 0.1731, 0.5777], ["N", 0.3369, 0.5025, 0.5777], ["N", 0.5033, 0.8353, 0.5777], ["N", 0.5022, 0.3323, 0.5774], ["N", 0.6681, 0.667, 0.5764], ["N", 0.8385, 0.9996, 0.5773], ["N", 0.6699, 0.1656, 0.5776], ["N", 0.835, 0.5017, 0.5766], ["N", 0.0094, 0.8376, 0.5773], ["N", 0.0008, 0.3331, 0.5773], ["Ga", 0.1685, 0.668, 0.5371], ["Ga", 0.334, 0.0004, 0.5368], ["Ga", 0.1679, 0.1683, 0.5366], ["Ga", 0.3334, 0.5006, 0.5366], ["Ga", 0.5, 0.8336, 0.5366], ["Ga", 0.4999, 0.3328, 0.5363], ["Ga", 0.6665, 0.6666, 0.5358], ["Ga", 0.8341, 0.0001, 0.5363], ["Ga", 0.6669, 0.166, 0.5365], ["Ga", 0.8333, 0.4999, 0.5359], ["Ga", 0.0022, 0.8343, 0.5363], ["Ga", 0.0001, 0.3328, 0.5364], ["N", 0.0, 0.5, 0.5227], ["N", 0.1667, 0.8333, 0.5227], ["N", 0.0, 0.0, 0.5227], ["N", 0.1667, 0.3333, 0.5227], ["N", 0.3333, 0.6667, 0.5227], ["N", 0.3333, 0.1667, 0.5227], ["N", 0.5, 0.5, 0.5227], ["N", 0.6667, 0.8333, 0.5227], ["N", 0.5, 0.0, 0.5227], ["N", 0.6667, 0.3333, 0.5227], ["N", 0.8333, 0.6667, 0.5227], ["N", 0.8333, 0.1667, 0.5227], ["Ga", 0.0, 0.5, 0.4815], ["Ga", 0.1667, 0.8333, 0.4815], ["Ga", 0.0, 0.0, 0.4815], ["Ga", 0.1667, 0.3333, 0.4815], ["Ga", 0.3333, 0.6667, 0.4815], ["Ga", 0.3333, 0.1667, 0.4815], ["Ga", 0.5, 0.5, 0.4815], ["Ga", 0.6667, 0.8333, 0.4815], ["Ga", 0.5, 0.0, 0.4815], ["Ga", 0.6667, 0.3333, 0.4815], ["Ga", 0.8333, 0.6667, 0.4815], ["Ga", 0.8333, 0.1667, 0.4815], ["N", 0.1667, 0.6667, 0.468], ["N", 0.3333, 1.0, 0.468], ["N", 0.1667, 0.1667, 0.468], ["N", 0.3333, 0.5, 0.468], ["N", 0.5, 0.8333, 0.468], ["N", 0.5, 0.3333, 0.468], ["N", 0.6667, 0.6667, 0.468], ["N", 0.8333, 1.0, 0.468], ["N", 0.6667, 0.1667, 0.468], ["N", 0.8333, 0.5, 0.468], ["N", 0.0, 0.8333, 0.468], ["N", 1.0, 0.3333, 0.468], ["Ga", 0.1667, 0.6667, 0.4268], ["Ga", 0.3333, 1.0, 0.4268], ["Ga", 0.1667, 0.1667, 0.4268], ["Ga", 0.3333, 0.5, 0.4268], ["Ga", 0.5, 0.8333, 0.4268], ["Ga", 0.5, 0.3333, 0.4268], ["Ga", 0.6667, 0.6667, 0.4268], ["Ga", 0.8333, 1.0, 0.4268], ["Ga", 0.6667, 0.1667, 0.4268], ["Ga", 0.8333, 0.5, 0.4268], ["Ga", 0.0, 0.8333, 0.4268], ["Ga", 1.0, 0.3333, 0.4268], ["N", 0.0, 0.5, 0.4133], ["N", 0.1667, 0.8333, 0.4133], ["N", 0.0, 0.0, 0.4133], ["N", 0.1667, 0.3333, 0.4133], ["N", 0.3333, 0.6667, 0.4133], ["N", 0.3333, 0.1667, 0.4133], ["N", 0.5, 0.5, 0.4133], ["N", 0.6667, 0.8333, 0.4133], ["N", 0.5, 0.0, 0.4133], ["N", 0.6667, 0.3333, 0.4133], ["N", 0.8333, 0.6667, 0.4133], ["N", 0.8333, 0.1667, 0.4133], ["Ga", 0.0, 0.5, 0.3721], ["Ga", 0.1667, 0.8333, 0.3721], ["Ga", 0.0, 0.0, 0.3721], ["Ga", 0.1667, 0.3333, 0.3721], ["Ga", 0.3333, 0.6667, 0.3721], ["Ga", 0.3333, 0.1667, 0.3721], ["Ga", 0.5, 0.5, 0.3721], ["Ga", 0.6667, 0.8333, 0.3721], ["Ga", 0.5, 0.0, 0.3721], ["Ga", 0.6667, 0.3333, 0.3721], ["Ga", 0.8333, 0.6667, 0.3721], ["Ga", 0.8333, 0.1667, 0.3721], ["N", 0.1667, 0.6667, 0.3586], ["N", 0.3333, 1.0, 0.3586], ["N", 0.1667, 0.1667, 0.3586], ["N", 0.3333, 0.5, 0.3586], ["N", 0.5, 0.8333, 0.3586], ["N", 0.5, 0.3333, 0.3586], ["N", 0.6667, 0.6667, 0.3586], ["N", 0.8333, 1.0, 0.3586], ["N", 0.6667, 0.1667, 0.3586], ["N", 0.8333, 0.5, 0.3586], ["N", 0.0, 0.8333, 0.3586], ["N", 1.0, 0.3333, 0.3586], ["H", 0.3333, 1.0, 0.3372], ["H", 0.1667, 0.1667, 0.3372], ["H", 0.3333, 0.5, 0.3372], ["H", 0.5, 0.8333, 0.3372], ["H", 0.6667, 0.6667, 0.3372], ["H", 0.6667, 0.1667, 0.3372], ["H", 0.8333, 0.5, 0.3372], ["H", 0.0, 0.8333, 0.3372], ["H", 1.0, 0.3333, 0.3372], ["Ga", 0.9975, 0.5033, 0.0013], ["Ga", 0.1598, 0.8297, 0.0001], ["Ga", 0.9967, 0.997, 0.9998], ["Ga", 0.1609, 0.3302, 0.9997], ["Ga", 0.328, 0.6648, 0.999], ["Ga", 0.3236, 0.1601, 0.0009], ["Ga", 0.4941, 0.4944, 0.9991], ["Ga", 0.6628, 0.8317, 0.9996], ["Ga", 0.4972, 0.0019, 0.0004], ["Ga", 0.6677, 0.3383, 0.0004], ["Ga", 0.8311, 0.6682, 0.9999], ["Ga", 0.8261, 0.1621, 0.9999], ["N", 0.1651, 0.6664, 0.0137], ["N", 0.3282, 0.9951, 0.0138], ["N", 0.16, 0.1653, 0.0137], ["N", 0.3281, 0.4984, 0.013], ["N", 0.4957, 0.8319, 0.0125], ["N", 0.4945, 0.3284, 0.0131], ["N", 0.6605, 0.6636, 0.0127], ["N", 0.8301, 0.9981, 0.0133], ["N", 0.6646, 0.1691, 0.0137], ["N", 0.8326, 0.5038, 0.0142], ["N", 0.9965, 0.8323, 0.0142], ["N", 0.9944, 0.3323, 0.0128], ["Ga", 0.1671, 0.6671, 0.0547], ["Ga", 0.3327, 0.9991, 0.0547], ["Ga", 0.1656, 0.1665, 0.0547], ["Ga", 0.3327, 0.5, 0.0541], ["Ga", 0.4993, 0.8329, 0.0541], ["Ga", 0.4993, 0.3328, 0.0543], ["Ga", 0.6658, 0.6662, 0.0541], ["Ga", 0.8332, 0.9998, 0.0544], ["Ga", 0.6667, 0.1674, 0.0546], ["Ga", 0.8332, 0.5009, 0.0549], ["Ga", 0.9996, 0.8332, 0.0548], ["Ga", 0.9993, 0.333, 0.0543], ["N", 0.0, 0.5, 0.0682], ["N", 0.1667, 0.8333, 0.0682], ["N", 0.0, 0.0, 0.0682], ["N", 0.1667, 0.3333, 0.0682], ["N", 0.3333, 0.6667, 0.0682], ["N", 0.3333, 0.1667, 0.0682], ["N", 0.5, 0.5, 0.0682], ["N", 0.6667, 0.8333, 0.0682], ["N", 0.5, 0.0, 0.0682], ["N", 0.6667, 0.3333, 0.0682], ["N", 0.8333, 0.6667, 0.0682], ["N", 0.8333, 0.1667, 0.0682], ["Ga", 0.0, 0.5, 0.1094], ["Ga", 0.1667, 0.8333, 0.1094], ["Ga", 0.0, 0.0, 0.1094], ["Ga", 0.1667, 0.3333, 0.1094], ["Ga", 0.3333, 0.6667, 0.1094], ["Ga", 0.3333, 0.1667, 0.1094], ["Ga", 0.5, 0.5, 0.1094], ["Ga", 0.6667, 0.8333, 0.1094], ["Ga", 0.5, 0.0, 0.1094], ["Ga", 0.6667, 0.3333, 0.1094], ["Ga", 0.8333, 0.6667, 0.1094], ["Ga", 0.8333, 0.1667, 0.1094], ["N", 0.1667, 0.6667, 0.1229], ["N", 0.3333, 1.0, 0.1229], ["N", 0.1667, 0.1667, 0.1229], ["N", 0.3333, 0.5, 0.1229], ["N", 0.5, 0.8333, 0.1229], ["N", 0.5, 0.3333, 0.1229], ["N", 0.6667, 0.6667, 0.1229], ["N", 0.8333, 1.0, 0.1229], ["N", 0.6667, 0.1667, 0.1229], ["N", 0.8333, 0.5, 0.1229], ["N", 0.0, 0.8333, 0.1229], ["N", 1.0, 0.3333, 0.1229], ["Ga", 0.1667, 0.6667, 0.1641], ["Ga", 0.3333, 1.0, 0.1641], ["Ga", 0.1667, 0.1667, 0.1641], ["Ga", 0.3333, 0.5, 0.1641], ["Ga", 0.5, 0.8333, 0.1641], ["Ga", 0.5, 0.3333, 0.1641], ["Ga", 0.6667, 0.6667, 0.1641], ["Ga", 0.8333, 1.0, 0.1641], ["Ga", 0.6667, 0.1667, 0.1641], ["Ga", 0.8333, 0.5, 0.1641], ["Ga", 0.0, 0.8333, 0.1641], ["Ga", 1.0, 0.3333, 0.1641], ["N", 0.0, 0.5, 0.1776], ["N", 0.1667, 0.8333, 0.1776], ["N", 0.0, 0.0, 0.1776], ["N", 0.1667, 0.3333, 0.1776], ["N", 0.3333, 0.6667, 0.1776], ["N", 0.3333, 0.1667, 0.1776], ["N", 0.5, 0.5, 0.1776], ["N", 0.6667, 0.8333, 0.1776], ["N", 0.5, 0.0, 0.1776], ["N", 0.6667, 0.3333, 0.1776], ["N", 0.8333, 0.6667, 0.1776], ["N", 0.8333, 0.1667, 0.1776], ["Ga", 0.0, 0.5, 0.2188], ["Ga", 0.1667, 0.8333, 0.2188], ["Ga", 0.0, 0.0, 0.2188], ["Ga", 0.1667, 0.3333, 0.2188], ["Ga", 0.3333, 0.6667, 0.2188], ["Ga", 0.3333, 0.1667, 0.2188], ["Ga", 0.5, 0.5, 0.2188], ["Ga", 0.6667, 0.8333, 0.2188], ["Ga", 0.5, 0.0, 0.2188], ["Ga", 0.6667, 0.3333, 0.2188], ["Ga", 0.8333, 0.6667, 0.2188], ["Ga", 0.8333, 0.1667, 0.2188], ["N", 0.1667, 0.6667, 0.2323], ["N", 0.3333, 1.0, 0.2323], ["N", 0.1667, 0.1667, 0.2323], ["N", 0.3333, 0.5, 0.2323], ["N", 0.5, 0.8333, 0.2323], ["N", 0.5, 0.3333, 0.2323], ["N", 0.6667, 0.6667, 0.2323], ["N", 0.8333, 1.0, 0.2323], ["N", 0.6667, 0.1667, 0.2323], ["N", 0.8333, 0.5, 0.2323], ["N", 0.0, 0.8333, 0.2323], ["N", 1.0, 0.3333, 0.2323], ["H", 0.3333, 1.0, 0.2538], ["H", 0.1667, 0.1667, 0.2538], ["H", 0.3333, 0.5, 0.2538], ["H", 0.5, 0.8333, 0.2538], ["H", 0.6667, 0.6667, 0.2538], ["H", 0.6667, 0.1667, 0.2538], ["H", 0.8333, 0.5, 0.2538], ["H", 0.0, 0.8333, 0.2538], ["H", 1.0, 0.3333, 0.2538], ["O", 0.7105, 0.7919, 0.6801], ["O", 0.4621, 0.755, 0.6845], ["O", 0.8339, 0.3575, 0.9152], ["O", 0.7971, 0.9966, 0.9113], ["O", 0.9747, 0.4666, 0.7902], ["Zr", 0.5214, 0.6501, 0.657], ["O", 0.7693, 0.0592, 0.6793], ["O", 0.3609, 0.7623, 0.7984], ["O", 0.5643, 0.0796, 0.9034], ["O", 0.989, 0.9156, 0.9073], ["O", 0.9117, 0.6404, 0.6856], ["La", 0.5855, 0.5525, 0.8741], ["O", 0.0205, 0.0091, 0.6293], ["O", 0.4867, 0.8117, 0.9129], ["Zr", 0.8285, 0.5235, 0.6482], ["O", 0.6586, 0.4894, 0.6732], ["Zr", 0.3517, 0.8307, 0.6596], ["Zr", 0.1913, 0.041, 0.7767], ["Zr", 0.8255, 0.8388, 0.9353], ["O", 0.3048, 0.6484, 0.9594], ["Zr", 0.6717, 0.1569, 0.6561], ["O", 0.7335, 0.5878, 0.732], ["O", 0.7136, 0.2948, 0.8221], ["O", 0.9945, 0.5088, 0.9615], ["O", 0.0597, 0.3031, 0.6903], ["O", 0.1459, 0.3332, 0.9604], ["O", 0.273, 0.8915, 0.9191], ["O", 0.3016, 0.2406, 0.7692], ["Zr", 0.8168, 0.9855, 0.7696], ["Zr", 0.3553, 0.872, 0.7629], ["O", 0.5191, 0.0002, 0.6844], ["O", 0.7224, 0.8154, 0.7349], ["Zr", 0.2628, 0.1406, 0.8632], ["Zr", 0.6144, 0.6313, 0.7607], ["O", 0.7186, 0.8533, 0.8508], ["O", 0.8244, 0.6778, 0.9613], ["Zr", 0.6274, 0.9794, 0.9346], ["O", 0.7921, 0.5471, 0.8629], ["O", 0.2182, 0.6903, 0.7429], ["La", 0.5181, 0.2866, 0.8025], ["O", 0.0127, 0.7846, 0.7323], ["O", 0.8437, 0.678, 0.6269], ["O", 0.1615, 0.3671, 0.6297], ["Zr", 0.8433, 0.9645, 0.6518], ["Zr", 0.923, 0.2861, 0.7202], ["O", 0.461, 0.4719, 0.9611], ["O", 0.7266, 0.6642, 0.9126], ["O", 0.3667, 0.4665, 0.8993], ["O", 0.6736, 0.3291, 0.6291], ["O", 0.9721, 0.4463, 0.8572], ["Zr", 0.3186, 0.4856, 0.9389], ["Zr", 0.8603, 0.7721, 0.7079], ["La", 0.9378, 0.6396, 0.7819], ["Zr", 0.1725, 0.0038, 0.6588], ["O", 0.9343, 0.4849, 0.7258], ["Zr", 0.0955, 0.6808, 0.7102], ["O", 0.3768, 0.6878, 0.6321], ["O", 0.558, 0.2341, 0.6776], ["O", 0.5173, 0.0254, 0.962], ["La", 0.2032, 0.4701, 0.8664], ["O", 0.6732, 0.8516, 0.9604], ["O", 0.5232, 0.9495, 0.7375], ["La", 0.4876, 0.2066, 0.9355], ["O", 0.0821, 0.1423, 0.8644], ["O", 0.9938, 0.972, 0.9612], ["La", 0.2085, 0.5049, 0.7801], ["O", 0.5167, 0.3152, 0.7256], ["O", 0.4372, 0.6088, 0.8412], ["O", 0.9857, 0.9708, 0.7727], ["La", 0.7069, 0.289, 0.8718], ["Zr", 0.9621, 0.339, 0.941], ["Zr", 0.8726, 0.0228, 0.8714], ["O", 0.8384, 0.1246, 0.7971], ["O", 0.2791, 0.1363, 0.906], ["Zr", 0.6343, 0.9135, 0.7068], ["O", 0.819, 0.1604, 0.9605], ["Zr", 0.0714, 0.4235, 0.6575], ["O", 0.6779, 0.8236, 0.6288], ["O", 0.6986, 0.2329, 0.7234], ["O", 0.0734, 0.7358, 0.8319], ["Zr", 0.2794, 0.8937, 0.8236], ["O", 0.6154, 0.3939, 0.9061], ["O", 0.2061, 0.8635, 0.632], ["O", 0.2903, 0.1719, 0.6843], ["O", 0.8358, 0.1658, 0.8576], ["O", 0.6482, 0.8012, 0.7879], ["O", 0.4225, 0.0365, 0.7942], ["O", 0.2303, 0.8812, 0.6856], ["O", 0.1362, 0.806, 0.9617], ["Zr", 0.166, 0.6827, 0.9317], ["O", 0.2156, 0.6889, 0.8832], ["Zr", 0.4564, 0.3304, 0.6591], ["O", 0.2285, 0.0614, 0.8194], ["Zr", 0.7198, 0.4205, 0.7091], ["O", 0.826, 0.1393, 0.63], ["O", 0.5016, 0.4935, 0.6287], ["Zr", 0.9947, 0.629, 0.8676], ["O", 0.1671, 0.8405, 0.7838], ["O", 0.9838, 0.6443, 0.9124], ["O", 0.8222, 0.0802, 0.7335], ["O", 0.0881, 0.3399, 0.7455], ["O", 0.1204, 0.3769, 0.821], ["La", 0.2865, 0.3296, 0.7223], ["Zr", 0.3974, 0.8889, 0.8871], ["O", 0.3278, 0.1678, 0.6309], ["Zr", 0.5442, 0.7941, 0.8259], ["O", 0.9831, 0.4982, 0.628], ["Zr", 0.1528, 0.9783, 0.934], ["O", 0.4606, 0.8979, 0.8459], ["O", 0.3158, 0.0189, 0.7424], ["O", 0.1362, 0.4763, 0.9174], ["O", 0.4513, 0.3015, 0.8503], ["O", 0.2891, 0.1226, 0.9632], ["O", 0.6722, 0.5357, 0.7885], ["O", 0.4164, 0.5344, 0.7529], ["O", 0.4104, 0.4678, 0.6801], ["O", 0.8472, 0.3551, 0.6744], ["Zr", 0.9073, 0.3032, 0.819], ["O", 0.5091, 0.9996, 0.6313], ["Zr", 0.7847, 0.5226, 0.9308], ["Zr", 0.4831, 0.1185, 0.7158], ["O", 0.1714, 0.6182, 0.6756], ["O", 0.9842, 0.9415, 0.6809], ["O", 0.2879, 0.9715, 0.8637], ["O", 0.681, 0.3738, 0.9622]]}, "definitions": "The barrier for holes is the channel's valence edge less the insulator's, and that for electrons is the insulator's conduction edge less the channel's. By our own rule, the glass's valence edge passes over one filled level for every 20 anions, which in oxides usually puts it 0.2 to 0.7 eV under the highest, and with nitrogen can put it further. Its conduction edge passes over up to as many empty levels that are spread over fewer than ten atoms.", "run_times": ["r²SCAN and HSE06 on the channel's crystal (4 atoms): 11 s on 16 vCPUs (Intel Xeon).", "melt, quench and vibrations of the glass with PET-MAD, 6 runs (87 atoms): 1,608 to 2,473 s each on 4 vCPUs (AMD EPYC).", "r²SCAN relaxation of the glass in the DFT code, 6 runs (87 atoms): 138 to 310 s each on 16 vCPUs (AMD EPYC, Intel Xeon).", "levels of the glass in the DFT code, once with HSE06 and twice with dielectric-dependent PBE0, 6 runs (87 atoms): 218 to 367 s each on 16 vCPUs (AMD EPYC, Intel Xeon).", "melt and quench of the insulator on the channel with PET-MAD, 10 runs (293 atoms): 1,177 to 1,541 s each on 16 vCPUs (AMD EPYC).", "r²SCAN relaxation of the stack in the DFT code, 10 runs (383 atoms): 497 to 1,915 s each on 16 vCPUs (Intel Xeon)."]}